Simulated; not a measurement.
{"formula": "TiCoPt2", "space_group": "P4/mmm", "property": "electric field gradients and quadrupole couplings", "method": {"name": "r²SCAN", "program": "dft", "known_error": "These runs use the DFT code's usual PAW data, as the ground state did."}, "notes": ["The gradients are for atoms at rest. Vzz is the tensor's principal value of largest size. A coupling is the size of eQVzz/h, for the isotope's tabulated quadrupole moment Q (Stone, IAEA, INDC(NDS)-0833, 2021).", "Spin–orbit coupling is left out, which can move the gradients at and beside Pt. In our tests it moved some heavy elements' by next to nothing, and Bi's in Bi₂Se₃ by over half.", "We haven't compared a gradient at Pt with measurement, so the known error doesn't cover it.", "The gradients are those of the magnetic state, whose order, uneven filling of the orbitals or slight distortion can give a site a gradient or an asymmetry that the structure's symmetry forbids. Where it makes a site's atoms differ, the largest is given. An NQR line leaves out the hyperfine field of that order, which would split it.", "The remaining notes are on the crystal's structure and ground state.", "r²SCAN can give a metal moments that are too large, or that the real one lacks, and can choose the wrong order."], "caution": "Some of these results are doubtful; see the notes after them.", "structure": {"cell": {"a": 3.852, "c": 3.782}, "sites": [["Ti", "1a", 0, 0, 0], ["Co", "1c", 0.5, 0.5, 0], ["Pt", "2e", 0, 0.5, 0.5]], "relaxed_in": "r²SCAN", "starting_structure": "a calculated one from the Alexandria database"}, "values": {"sites": {"Ti": {"Vzz_1e21_V_per_m2": -0.84, "asymmetry": 0.0, "isotope": "49Ti", "quadrupole_coupling_size_MHz": 5.01, "highest_NQR_line_MHz": 1.07}, "Co": {"Vzz_1e21_V_per_m2": 1.75, "asymmetry": 0.0, "isotope": "59Co", "quadrupole_coupling_size_MHz": 17.8, "highest_NQR_line_MHz": 3.81}, "Pt": {"Vzz_1e21_V_per_m2": 5.71, "asymmetry": 0.07, "Vzz_axis": "along c"}}}, "ground_state": {"method": "r²SCAN", "program": "dft", "energy_above_hull_meV_per_atom": 0, "magnetic_order": "antiferromagnetic"}, "notes_on_the_results": {"notes": ["By Löwdin's projections in the DFT code, Pt's d orbitals hold 8.94 electrons, and dxy + dx²−y² − (dxz + dyz)/2 − dz² is −0.04, with z along the axis of Vzz. These counts move charge from anions to cations, so they compare only between sites with like neighbours, and to about 0.03 electron. A positive imbalance makes Vzz more positive, but uneven p orbitals, which aren't counted, often outweigh it.", "The gradient at Pt is what is left of large parts that cancel.", "At Ti and Co, a coarser mesh of k-points may change the gradient by up to a quarter, or by 0.04 × 10²¹ V/m² where it is small."]}, "run_times": {"this_property": ["r²SCAN single point with electric field gradients (8 atoms, 3,584 k-points, spin-polarised): 35 s on 16 vCPUs (Intel Xeon).", "r²SCAN single point with electric field gradients on a coarser k-mesh as a check (8 atoms, 1,690 k-points, spin-polarised): 88 s on 4 vCPUs (Intel Xeon).", "r²SCAN single point (8 atoms, 810 k-points, spin-polarised): 44 s on 4 vCPUs (AMD EPYC).", "Together these used 18 vCPU-minutes."]}}